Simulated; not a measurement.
{"formula": "GaV2Te4", "space_group": "C2/m", "property": "plasma frequency and Fermi velocity", "method": {"name": "r²SCAN+rVV10", "program": "The DFT code and BoltzTraP2 26.3.1", "known_error": "In our tests on 28 metals, its plasma frequencies missed the measured ones by 13% in the median and were mostly too high, most of all in the magnets Fe and FeSn, at 1.7 and 2.6 times the measured."}, "notes": ["BoltzTraP2 interpolated the bands from 434 irreducible k-points. The sums over the Fermi surface are at 300 K, without spin–orbit coupling. The plasma frequency is Drude's, unscreened. All electrons are taken to have one mean free path λ, which isn't calculated. Correlations that make electrons heavier are left out.", "These are the figures of the magnetic order that is given, and can change much with that order.", "The remaining notes are on the crystal's structure and ground state.", "r²SCAN+rVV10 can give a metal moments that are too large, or that the real one lacks, and can choose the wrong order."], "structure": {"cell": {"a": 14.841, "b": 3.9, "c": 6.665, "beta": 111.38}, "sites": [["Ga", "2a", 0, 0, 0], ["V", "4i", 0.2604, 0, 0.3052], ["Te", "4i", 0.1192, 0, 0.4679], ["Te", "4i", 0.3499, 0, 0.9981]], "relaxed_in": "r²SCAN+rVV10", "starting_structure": "a calculated one from the Alexandria database"}, "values": {"plasma_frequency_eV": 1.84, "rms_fermi_velocity_1e5_m_per_s": 3.12, "resistivity_times_mean_free_path_1e-16_ohm_m2": 49.6, "lowest_plasma_frequency_eV": 1.1, "highest_plasma_frequency_eV": 2.47, "resistivity_times_mean_free_path_along_best_axis_1e-16_ohm_m2": 30.3, "resistivity_times_mean_free_path_along_worst_axis_1e-16_ohm_m2": 125}, "ground_state": {"method": "r²SCAN+rVV10", "program": "dft", "energy_above_hull_meV_per_atom": 105, "magnetic_order": "antiferromagnetic"}, "notes_on_the_results": {"notes": ["The plasma frequency is 2.47 eV along b, 1.67 at 5° from [10−1] and 1.10 at 25° from the normal to the ab plane, with a root mean square of 1.84. On their own k-mesh, these sums have 0.34 states per eV and atom at the Fermi level.", "The resistivity times λ is 30.3 × 10⁻¹⁶ Ω m² along b, 51.4 at 9° from [10−1] and 125 at 29° from the normal to the ab plane, with a harmonic mean of 49.6."]}, "run_times": {"this_property": ["r²SCAN+rVV10 single point with band energies, 5 runs (14 atoms, 256 k-points, spin-polarised): from 35 s (bands at 65 k-points) to 1.9 min (bands at 320 k-points) on 16 vCPUs, summing to 6.4 min.", "BoltzTraP2, band interpolation and Boltzmann transport, 3 runs (14 atoms): from 2 s (10 bands, 65 irreducible k-points) to 4 s (12 bands, 434 irreducible k-points) on 4 vCPUs (AMD EPYC), summing to 9 s.", "Together these used 1.7 vCPU-hours."]}}